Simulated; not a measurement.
{"formula": "WB3", "space_group": "R-3m", "property": "vacancy", "of": {"defect": "W vacancy", "charge": 0}, "method": {"name": "r²SCAN supercell, relaxed in a fixed cell", "program": "dft", "known_error": "In 25 pure metals the vacancy's energy was 0.3 eV from the measured one on average and up to 1.1 eV off; no alloy or metallic compound was checked, and of magnetic compounds only two oxides, whose O vacancies were 0.3 and 0.9 eV too high."}, "notes": ["The values leave out spin–orbit coupling."], "structure": {"cell": {"a": 5.197, "c": 9.378}, "sites": [["W", "6c", 0, 0, 0.166], ["B", "18f", 0.3351, 0, 0]], "relaxed_in": "r²SCAN", "starting_structure": "a calculated one from the Open Quantum Materials Database"}, "values": {"formation_energy_with_its_atom_put_in_its_element_eV": null, "element_as": null, "change_of_net_moment_muB": null}, "ground_state": {"method": "r²SCAN", "program": "dft", "energy_above_hull_meV_per_atom": 0, "magnetic_order": "none"}, "notes_on_the_results": {"notes": ["Its energy isn't settled. It seems to shift the Fermi level of so small a supercell, which can make its energy far too high. In a supercell of 96 atoms that repeats every 9.4 Å, the calculation gave 5.44 eV for the vacancy, against bcc W (space group Im-3m). A lone vacancy's energy in this crystal may be very different, so nothing here counts as a value. A learned potential (PET-OMat) gave DFT its first guess."]}, "run_times": {"this_property": ["The learned potential PET-OMat, relaxations of a supercell with a vacancy (95 atoms, 1 defect position): 35 s on 16 vCPUs (AMD EPYC).", "r²SCAN relaxation in a fixed cell, 2 runs (3×3×3 k-mesh): 32 s (95 atoms, 5 steps) and 43 s (96 atoms, 7 steps) on 16 vCPUs (AMD EPYC).", "r²SCAN single point, 4 runs (95 atoms): from 25 s (3×3×3 k-mesh) to 55 s (3×3×3 k-mesh, spin-polarised) on 16 vCPUs (AMD EPYC), summing to 2.9 min.", "r²SCAN single point, 2 runs (8 atoms): 6 s (324 k-points) and 13 s (2,160 k-points) on 4 vCPUs (AMD EPYC).", "Together these used 78 vCPU-minutes.", "Its runs, timed or not, include those on the perfect crystal, but not any shared ones behind its element's energy."]}}